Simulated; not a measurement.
{"material": "amorphous Y₀.₉Ca₀.₁O₁.₄₅ on GaN", "family": "amorphous insulators on GaN and silicon carbide", "design": {"channel": "GaN", "host": "Y", "guest": "Ca", "share": 0.1, "nitrogen": 0}, "what": "one periodic stack of amorphous Y₀.₉Ca₀.₁O₁.₄₅ and GaN(0001), with two interfaces", "formula": "Ca4Ga120Y38H18N120O70", "method": "Quenched from the melt with the learned potential PET-MAD, and partly relaxed in r²SCAN with the channel's inner planes held. The barriers use this stack's line-up, HSE06 edges for the channel, and dielectric-dependent PBE0 edges for the vibrating glass. The channel is two mirrored halves, whose backs are capped with hydrogen and face each other across a gap.", "check_against_measurements": {"summary": "Barriers for holes were compared with 18 photoemission values from three groups, mostly of simple oxides on GaN. A change of insulator within one group's values was 0.63 eV off, against 1.03 eV for predicting no change, but among the metal oxides alone it was hardly better than predicting no change. Barriers for electrons failed the same check (1.6 eV off, no better than no change), and oxynitrides, the interface's own dipole and the other properties are unchecked.", "properties": {"barrier for holes": {"bar": "missed, with an error in a change of 0.63 eV, where 0.5 was allowed and predicting no change gives 1.03", "least_change_taken_as_resolved": "0.65 eV"}}, "failed": {"barrier for electrons": "an error in a change of 1.63 eV, against a bar of 0.50 and 1.60 for predicting no change"}}, "known_limit": "Against 12 measured cases on GaN and SiC, ten of this method's conduction edges were within about 0.8 eV, as often high as low. MgO's was about 3 eV too low, and that of an oxide of Al and Ti 1.5 eV too high. So a change in the barrier for electrons between insulators was no better than predicting none.", "caveats": ["By our own rule, a cell is partly crystallised if its cations' strongest Bragg peak is over half a perfect crystal's. Glassy ones have 0.15 to 0.4 of it, and some lie between.", "The hybrid's gaps of these glasses can miss those of real films by about 2 eV either way. Silica's is 9.9 eV against a measured 8.9 (Afanas'ev and Stesmans, 2000), and MgO's barriers on GaN are 2.3 eV for holes and 0.1 for electrons, against a measured 1.2 and 2.8 (Supardan and colleagues, 2019)."], "quench_ps": 13.8, "partly_crystallised": false, "strongest_bragg_peak_of_the_cations": 0.363, "barriers_ev": {"electrons": 1.716, "holes": 0.615}, "r2scan_gap_at_one_k_point_ev": 1.903, "largest_force_left_ev_angstrom": 0.091, "structure_from_learned_potential": {"lattice_angstrom": [[9.567, 5.524, 0.0], [-9.567, 5.524, 0.0], [0.0, 0.0, 48.677]], "sites_fractional": [["Ga", 0.9935, 0.4863, 0.5754], ["Ga", 0.1643, 0.8394, 0.5778], ["Ga", 0.9865, 0.9939, 0.5778], ["Ga", 0.1701, 0.3376, 0.5759], ["Ga", 0.3261, 0.6761, 0.5766], ["Ga", 0.3295, 0.1639, 0.5699], ["Ga", 0.5031, 0.5007, 0.5788], ["Ga", 0.6484, 0.8203, 0.5764], ["Ga", 0.5018, 0.0086, 0.5757], ["Ga", 0.6652, 0.3339, 0.5773], ["Ga", 0.8449, 0.6647, 0.579], ["Ga", 0.8308, 0.1617, 0.5763], ["N", 0.1561, 0.6664, 0.5636], ["N", 0.3314, 0.9994, 0.5618], ["N", 0.1602, 0.1625, 0.5642], ["N", 0.3381, 0.5093, 0.5647], ["N", 0.492, 0.8372, 0.5624], ["N", 0.4964, 0.3329, 0.5636], ["N", 0.6718, 0.663, 0.565], ["N", 0.8208, 0.99, 0.5633], ["N", 0.6699, 0.1716, 0.5629], ["N", 0.8312, 0.4969, 0.563], ["N", 0.9978, 0.8354, 0.5639], ["N", 0.0, 0.323, 0.5617], ["Ga", 0.1653, 0.6667, 0.5234], ["Ga", 0.333, 0.998, 0.522], ["Ga", 0.1637, 0.1657, 0.5228], ["Ga", 0.3349, 0.5021, 0.5238], ["Ga", 0.4992, 0.8338, 0.5228], ["Ga", 0.5016, 0.3352, 0.5227], ["Ga", 0.6684, 0.6664, 0.5242], ["Ga", 0.8315, 0.9987, 0.5234], ["Ga", 0.6677, 0.1677, 0.5231], ["Ga", 0.8332, 0.5002, 0.5233], ["Ga", 0.9994, 0.8331, 0.5237], ["Ga", 0.9995, 0.3319, 0.5224], ["N", 0.0, 0.5, 0.5099], ["N", 0.1667, 0.8333, 0.5099], ["N", 0.0, 0.0, 0.5099], ["N", 0.1667, 0.3333, 0.5099], ["N", 0.3333, 0.6667, 0.5099], ["N", 0.3333, 0.1667, 0.5099], ["N", 0.5, 0.5, 0.5099], ["N", 0.6667, 0.8333, 0.5099], ["N", 0.5, 0.0, 0.5099], ["N", 0.6667, 0.3333, 0.5099], ["N", 0.8333, 0.6667, 0.5099], ["N", 0.8333, 0.1667, 0.5099], ["Ga", 0.0, 0.5, 0.4697], ["Ga", 0.1667, 0.8333, 0.4697], ["Ga", 0.0, 0.0, 0.4697], ["Ga", 0.1667, 0.3333, 0.4697], ["Ga", 0.3333, 0.6667, 0.4697], ["Ga", 0.3333, 0.1667, 0.4697], ["Ga", 0.5, 0.5, 0.4697], ["Ga", 0.6667, 0.8333, 0.4697], ["Ga", 0.5, 0.0, 0.4697], ["Ga", 0.6667, 0.3333, 0.4697], ["Ga", 0.8333, 0.6667, 0.4697], ["Ga", 0.8333, 0.1667, 0.4697], ["N", 0.1667, 0.6667, 0.4565], ["N", 0.3333, 1.0, 0.4565], ["N", 0.1667, 0.1667, 0.4565], ["N", 0.3333, 0.5, 0.4565], ["N", 0.5, 0.8333, 0.4565], ["N", 0.5, 0.3333, 0.4565], ["N", 0.6667, 0.6667, 0.4565], ["N", 0.8333, 1.0, 0.4565], ["N", 0.6667, 0.1667, 0.4565], ["N", 0.8333, 0.5, 0.4565], ["N", 0.0, 0.8333, 0.4565], ["N", 1.0, 0.3333, 0.4565], ["Ga", 0.1667, 0.6667, 0.4163], ["Ga", 0.3333, 1.0, 0.4163], ["Ga", 0.1667, 0.1667, 0.4163], ["Ga", 0.3333, 0.5, 0.4163], ["Ga", 0.5, 0.8333, 0.4163], ["Ga", 0.5, 0.3333, 0.4163], ["Ga", 0.6667, 0.6667, 0.4163], ["Ga", 0.8333, 1.0, 0.4163], ["Ga", 0.6667, 0.1667, 0.4163], ["Ga", 0.8333, 0.5, 0.4163], ["Ga", 0.0, 0.8333, 0.4163], ["Ga", 1.0, 0.3333, 0.4163], ["N", 0.0, 0.5, 0.4032], ["N", 0.1667, 0.8333, 0.4032], ["N", 0.0, 0.0, 0.4032], ["N", 0.1667, 0.3333, 0.4032], ["N", 0.3333, 0.6667, 0.4032], ["N", 0.3333, 0.1667, 0.4032], ["N", 0.5, 0.5, 0.4032], ["N", 0.6667, 0.8333, 0.4032], ["N", 0.5, 0.0, 0.4032], ["N", 0.6667, 0.3333, 0.4032], ["N", 0.8333, 0.6667, 0.4032], ["N", 0.8333, 0.1667, 0.4032], ["Ga", 0.0, 0.5, 0.363], ["Ga", 0.1667, 0.8333, 0.363], ["Ga", 0.0, 0.0, 0.363], ["Ga", 0.1667, 0.3333, 0.363], ["Ga", 0.3333, 0.6667, 0.363], ["Ga", 0.3333, 0.1667, 0.363], ["Ga", 0.5, 0.5, 0.363], ["Ga", 0.6667, 0.8333, 0.363], ["Ga", 0.5, 0.0, 0.363], ["Ga", 0.6667, 0.3333, 0.363], ["Ga", 0.8333, 0.6667, 0.363], ["Ga", 0.8333, 0.1667, 0.363], ["N", 0.1667, 0.6667, 0.3498], ["N", 0.3333, 1.0, 0.3498], ["N", 0.1667, 0.1667, 0.3498], ["N", 0.3333, 0.5, 0.3498], ["N", 0.5, 0.8333, 0.3498], ["N", 0.5, 0.3333, 0.3498], ["N", 0.6667, 0.6667, 0.3498], ["N", 0.8333, 1.0, 0.3498], ["N", 0.6667, 0.1667, 0.3498], ["N", 0.8333, 0.5, 0.3498], ["N", 0.0, 0.8333, 0.3498], ["N", 1.0, 0.3333, 0.3498], ["H", 0.3333, 1.0, 0.3289], ["H", 0.1667, 0.1667, 0.3289], ["H", 0.3333, 0.5, 0.3289], ["H", 0.5, 0.8333, 0.3289], ["H", 0.6667, 0.6667, 0.3289], ["H", 0.6667, 0.1667, 0.3289], ["H", 0.8333, 0.5, 0.3289], ["H", 0.0, 0.8333, 0.3289], ["H", 1.0, 0.3333, 0.3289], ["Ga", 0.003, 0.497, 0.9987], ["Ga", 0.169, 0.8346, 0.0063], ["Ga", 0.0047, 0.003, 0.9991], ["Ga", 0.1683, 0.3282, 0.9988], ["Ga", 0.337, 0.6713, 0.9995], ["Ga", 0.3367, 0.1728, 0.9974], ["Ga", 0.5005, 0.4998, 0.0083], ["Ga", 0.6671, 0.8302, 0.9997], ["Ga", 0.5056, 0.9992, 0.9976], ["Ga", 0.6703, 0.3378, 0.9954], ["Ga", 0.8359, 0.6627, 0.9981], ["Ga", 0.8348, 0.1672, 0.0066], ["N", 0.168, 0.6666, 0.0135], ["N", 0.3382, 0.0037, 0.0117], ["N", 0.1703, 0.165, 0.0135], ["N", 0.3323, 0.5006, 0.0134], ["N", 0.5037, 0.8351, 0.0135], ["N", 0.5045, 0.3335, 0.0132], ["N", 0.6712, 0.6658, 0.0139], ["N", 0.8349, 0.9987, 0.0131], ["N", 0.6679, 0.1707, 0.0122], ["N", 0.836, 0.4975, 0.0123], ["N", 0.9998, 0.8329, 0.013], ["N", 0.0042, 0.3318, 0.0139], ["Ga", 0.1665, 0.6651, 0.0539], ["Ga", 0.3358, 0.0024, 0.0531], ["Ga", 0.1675, 0.1665, 0.053], ["Ga", 0.3312, 0.5, 0.054], ["Ga", 0.5004, 0.8338, 0.053], ["Ga", 0.5009, 0.3311, 0.0537], ["Ga", 0.6693, 0.6684, 0.0542], ["Ga", 0.8338, 0.9987, 0.0538], ["Ga", 0.6652, 0.1676, 0.0531], ["Ga", 0.833, 0.4989, 0.0522], ["Ga", 0.9985, 0.833, 0.0536], ["Ga", 0.0021, 0.3347, 0.054], ["N", 0.0, 0.5, 0.0665], ["N", 0.1667, 0.8333, 0.0665], ["N", 0.0, 0.0, 0.0665], ["N", 0.1667, 0.3333, 0.0665], ["N", 0.3333, 0.6667, 0.0665], ["N", 0.3333, 0.1667, 0.0665], ["N", 0.5, 0.5, 0.0665], ["N", 0.6667, 0.8333, 0.0665], ["N", 0.5, 0.0, 0.0665], ["N", 0.6667, 0.3333, 0.0665], ["N", 0.8333, 0.6667, 0.0665], ["N", 0.8333, 0.1667, 0.0665], ["Ga", 0.0, 0.5, 0.1067], ["Ga", 0.1667, 0.8333, 0.1067], ["Ga", 0.0, 0.0, 0.1067], ["Ga", 0.1667, 0.3333, 0.1067], ["Ga", 0.3333, 0.6667, 0.1067], ["Ga", 0.3333, 0.1667, 0.1067], ["Ga", 0.5, 0.5, 0.1067], ["Ga", 0.6667, 0.8333, 0.1067], ["Ga", 0.5, 0.0, 0.1067], ["Ga", 0.6667, 0.3333, 0.1067], ["Ga", 0.8333, 0.6667, 0.1067], ["Ga", 0.8333, 0.1667, 0.1067], ["N", 0.1667, 0.6667, 0.1199], ["N", 0.3333, 1.0, 0.1199], ["N", 0.1667, 0.1667, 0.1199], ["N", 0.3333, 0.5, 0.1199], ["N", 0.5, 0.8333, 0.1199], ["N", 0.5, 0.3333, 0.1199], ["N", 0.6667, 0.6667, 0.1199], ["N", 0.8333, 1.0, 0.1199], ["N", 0.6667, 0.1667, 0.1199], ["N", 0.8333, 0.5, 0.1199], ["N", 0.0, 0.8333, 0.1199], ["N", 1.0, 0.3333, 0.1199], ["Ga", 0.1667, 0.6667, 0.1601], ["Ga", 0.3333, 1.0, 0.1601], ["Ga", 0.1667, 0.1667, 0.1601], ["Ga", 0.3333, 0.5, 0.1601], ["Ga", 0.5, 0.8333, 0.1601], ["Ga", 0.5, 0.3333, 0.1601], ["Ga", 0.6667, 0.6667, 0.1601], ["Ga", 0.8333, 1.0, 0.1601], ["Ga", 0.6667, 0.1667, 0.1601], ["Ga", 0.8333, 0.5, 0.1601], ["Ga", 0.0, 0.8333, 0.1601], ["Ga", 1.0, 0.3333, 0.1601], ["N", 0.0, 0.5, 0.1732], ["N", 0.1667, 0.8333, 0.1732], ["N", 0.0, 0.0, 0.1732], ["N", 0.1667, 0.3333, 0.1732], ["N", 0.3333, 0.6667, 0.1732], ["N", 0.3333, 0.1667, 0.1732], ["N", 0.5, 0.5, 0.1732], ["N", 0.6667, 0.8333, 0.1732], ["N", 0.5, 0.0, 0.1732], ["N", 0.6667, 0.3333, 0.1732], ["N", 0.8333, 0.6667, 0.1732], ["N", 0.8333, 0.1667, 0.1732], ["Ga", 0.0, 0.5, 0.2134], ["Ga", 0.1667, 0.8333, 0.2134], ["Ga", 0.0, 0.0, 0.2134], ["Ga", 0.1667, 0.3333, 0.2134], ["Ga", 0.3333, 0.6667, 0.2134], ["Ga", 0.3333, 0.1667, 0.2134], ["Ga", 0.5, 0.5, 0.2134], ["Ga", 0.6667, 0.8333, 0.2134], ["Ga", 0.5, 0.0, 0.2134], ["Ga", 0.6667, 0.3333, 0.2134], ["Ga", 0.8333, 0.6667, 0.2134], ["Ga", 0.8333, 0.1667, 0.2134], ["N", 0.1667, 0.6667, 0.2266], ["N", 0.3333, 1.0, 0.2266], ["N", 0.1667, 0.1667, 0.2266], ["N", 0.3333, 0.5, 0.2266], ["N", 0.5, 0.8333, 0.2266], ["N", 0.5, 0.3333, 0.2266], ["N", 0.6667, 0.6667, 0.2266], ["N", 0.8333, 1.0, 0.2266], ["N", 0.6667, 0.1667, 0.2266], ["N", 0.8333, 0.5, 0.2266], ["N", 0.0, 0.8333, 0.2266], ["N", 1.0, 0.3333, 0.2266], ["H", 0.3333, 1.0, 0.2475], ["H", 0.1667, 0.1667, 0.2475], ["H", 0.3333, 0.5, 0.2475], ["H", 0.5, 0.8333, 0.2475], ["H", 0.6667, 0.6667, 0.2475], ["H", 0.6667, 0.1667, 0.2475], ["H", 0.8333, 0.5, 0.2475], ["H", 0.0, 0.8333, 0.2475], ["H", 1.0, 0.3333, 0.2475], ["O", 0.5023, 0.0459, 0.6122], ["O", 0.8419, 0.9741, 0.8551], ["O", 0.5719, 0.7707, 0.6116], ["O", 0.2007, 0.35, 0.6133], ["O", 0.771, 0.1742, 0.7882], ["O", 0.2108, 0.8891, 0.8604], ["Y", 0.6937, 0.1967, 0.6377], ["Y", 0.2044, 0.4946, 0.9369], ["O", 0.1851, 0.8903, 0.6141], ["O", 0.6141, 0.7867, 0.7099], ["O", 0.1815, 0.5054, 0.6625], ["O", 0.5233, 0.0039, 0.9609], ["Y", 0.1649, 0.1443, 0.9322], ["O", 0.1167, 0.106, 0.6619], ["O", 0.0209, 0.4812, 0.9627], ["O", 0.6608, 0.7938, 0.8028], ["O", 0.9747, 0.5302, 0.8485], ["Y", 0.8512, 0.8347, 0.9358], ["O", 0.4708, 0.9485, 0.9058], ["Y", 0.7007, 0.6001, 0.8171], ["Y", 0.6093, 0.1648, 0.7587], ["O", 0.2407, 0.4896, 0.8527], ["O", 0.6583, 0.4933, 0.6848], ["Ca", 0.8813, 0.5048, 0.9342], ["Y", 0.8668, 0.3855, 0.8137], ["Y", 0.1845, 0.0378, 0.7725], ["O", 0.2661, 0.0169, 0.9224], ["Y", 0.1483, 0.853, 0.7105], ["O", 0.8114, 0.1264, 0.6144], ["O", 0.578, 0.0103, 0.8412], ["Y", 0.2685, 0.4441, 0.7656], ["O", 0.3409, 0.6805, 0.9627], ["O", 0.5688, 0.97, 0.6602], ["O", 0.9364, 0.2577, 0.8387], ["O", 0.1218, 0.3718, 0.7277], ["O", 0.7637, 0.6164, 0.9057], ["O", 0.9548, 0.9916, 0.6156], ["O", 0.5081, 0.4933, 0.6171], ["O", 0.968, 0.8677, 0.6952], ["Y", 0.0332, 0.5673, 0.6406], ["Y", 0.7398, 0.7636, 0.8755], ["Y", 0.748, 0.7086, 0.7001], ["O", 0.8567, 0.0582, 0.7317], ["O", 0.4301, 0.5759, 0.9176], ["Y", 0.5193, 0.8146, 0.9346], ["O", 0.7048, 0.8798, 0.9085], ["Ca", 0.4123, 0.6533, 0.8214], ["O", 0.1911, 0.061, 0.7268], ["O", 0.5628, 0.953, 0.751], ["O", 0.2939, 0.7898, 0.8106], ["O", 0.1776, 0.318, 0.9623], ["Y", 0.7248, 0.9122, 0.6393], ["Y", 0.7497, 0.0148, 0.8202], ["O", 0.661, 0.3464, 0.9581], ["Y", 0.0341, 0.4176, 0.8759], ["Y", 0.3788, 0.9949, 0.827], ["O", 0.1192, 0.8153, 0.7577], ["Y", 0.0634, 0.7306, 0.827], ["O", 0.1393, 0.9613, 0.8148], ["Y", 0.3505, 0.5425, 0.6322], ["O", 0.7998, 0.3197, 0.8948], ["O", 0.6591, 0.3431, 0.6147], ["O", 0.4001, 0.0605, 0.7805], ["Y", 0.9492, 0.243, 0.7586], ["O", 0.8745, 0.7369, 0.8448], ["Ca", 0.5745, 0.493, 0.9356], ["O", 0.8391, 0.4014, 0.6614], ["Y", 0.9083, 0.6178, 0.7552], ["O", 0.3591, 0.2057, 0.9609], ["Y", 0.3547, 0.8803, 0.6381], ["O", 0.3639, 0.445, 0.8031], ["O", 0.2827, 0.7597, 0.7203], ["O", 0.1101, 0.1961, 0.7782], ["Y", 0.6937, 0.5266, 0.6397], ["O", 0.5064, 0.3329, 0.9011], ["Y", 0.0631, 0.9955, 0.8586], ["O", 0.8947, 0.6565, 0.6167], ["O", 0.8375, 0.6596, 0.9611], ["O", 0.1592, 0.3262, 0.9053], ["O", 0.286, 0.6819, 0.615], ["O", 0.1162, 0.5986, 0.908], ["Y", 0.0352, 0.0889, 0.7038], ["O", 0.4064, 0.6664, 0.7663], ["Y", 0.358, 0.4192, 0.8794], ["Y", 0.3366, 0.8225, 0.7638], ["O", 0.7487, 0.6739, 0.747], ["O", 0.0826, 0.4268, 0.7876], ["O", 0.6284, 0.1773, 0.713], ["O", 0.8019, 0.3819, 0.7508], ["O", 0.6727, 0.8095, 0.9632], ["Y", 0.2404, 0.8393, 0.9009], ["O", 0.6781, 0.3936, 0.831], ["O", 0.8911, 0.5953, 0.7984], ["O", 0.9745, 0.4213, 0.6104], ["O", 0.0042, 0.9484, 0.9025], ["O", 0.1609, 0.7939, 0.6655], ["Y", 0.1555, 0.5552, 0.7047], ["O", 0.9793, 0.5954, 0.7119], ["O", 0.8564, 0.0942, 0.6716], ["O", 0.5687, 0.5863, 0.854], ["O", 0.2168, 0.2137, 0.8548], ["Ca", 0.6973, 0.061, 0.8837], ["Y", 0.7665, 0.3958, 0.703], ["Y", 0.7036, 0.4303, 0.8756], ["O", 0.0058, 0.0026, 0.9619], ["Y", 0.0237, 0.2014, 0.6381], ["O", 0.7731, 0.7551, 0.6543], ["Y", 0.1529, 0.3097, 0.8226], ["Y", 0.6668, 0.0039, 0.7035], ["Y", 0.4849, 0.1445, 0.9327], ["Y", 0.6291, 0.7918, 0.7565], ["Y", 0.0243, 0.8828, 0.6456]]}, "structure_after_r2scan": {"lattice_angstrom": [[9.567, 5.524, 0.0], [-9.567, 5.524, 0.0], [0.0, 0.0, 48.677]], "sites_fractional": [["Ga", 0.9957, 0.4892, 0.5758], ["Ga", 0.1636, 0.8397, 0.5779], ["Ga", 0.9867, 0.9954, 0.5782], ["Ga", 0.1681, 0.3359, 0.5758], ["Ga", 0.3273, 0.6767, 0.5766], ["Ga", 0.3293, 0.1639, 0.5707], ["Ga", 0.5016, 0.5015, 0.5787], ["Ga", 0.6506, 0.8228, 0.5763], ["Ga", 0.5007, 0.008, 0.5757], ["Ga", 0.6644, 0.3344, 0.577], ["Ga", 0.8437, 0.6647, 0.5791], ["Ga", 0.8297, 0.1628, 0.5767], ["N", 0.1577, 0.6679, 0.5637], ["N", 0.3308, 0.9997, 0.5619], ["N", 0.1601, 0.1623, 0.5641], ["N", 0.3363, 0.5086, 0.5646], ["N", 0.4925, 0.8375, 0.5623], ["N", 0.4956, 0.3335, 0.5635], ["N", 0.6711, 0.6632, 0.5649], ["N", 0.8219, 0.9927, 0.5634], ["N", 0.6688, 0.1715, 0.563], ["N", 0.8322, 0.4976, 0.5632], ["N", 0.997, 0.836, 0.5641], ["N", 0.9987, 0.324, 0.562], ["Ga", 0.1653, 0.6671, 0.5236], ["Ga", 0.3329, 0.9982, 0.5222], ["Ga", 0.1638, 0.1656, 0.523], ["Ga", 0.3347, 0.5022, 0.5239], ["Ga", 0.4991, 0.8339, 0.5229], ["Ga", 0.5012, 0.3351, 0.5229], ["Ga", 0.6684, 0.6663, 0.5243], ["Ga", 0.8316, 0.9991, 0.5236], ["Ga", 0.6676, 0.1676, 0.5232], ["Ga", 0.8335, 0.5004, 0.5235], ["Ga", 0.9991, 0.8333, 0.5239], ["Ga", 0.9993, 0.3318, 0.5227], ["N", 0.0, 0.5, 0.5099], ["N", 0.1667, 0.8333, 0.5099], ["N", 0.0, 0.0, 0.5099], ["N", 0.1667, 0.3333, 0.5099], ["N", 0.3333, 0.6667, 0.5099], ["N", 0.3333, 0.1667, 0.5099], ["N", 0.5, 0.5, 0.5099], ["N", 0.6667, 0.8333, 0.5099], ["N", 0.5, 0.0, 0.5099], ["N", 0.6667, 0.3333, 0.5099], ["N", 0.8333, 0.6667, 0.5099], ["N", 0.8333, 0.1667, 0.5099], ["Ga", 0.0, 0.5, 0.4697], ["Ga", 0.1667, 0.8333, 0.4697], ["Ga", 0.0, 0.0, 0.4697], ["Ga", 0.1667, 0.3333, 0.4697], ["Ga", 0.3333, 0.6667, 0.4697], ["Ga", 0.3333, 0.1667, 0.4697], ["Ga", 0.5, 0.5, 0.4697], ["Ga", 0.6667, 0.8333, 0.4697], ["Ga", 0.5, 0.0, 0.4697], ["Ga", 0.6667, 0.3333, 0.4697], ["Ga", 0.8333, 0.6667, 0.4697], ["Ga", 0.8333, 0.1667, 0.4697], ["N", 0.1667, 0.6667, 0.4565], ["N", 0.3333, 1.0, 0.4565], ["N", 0.1667, 0.1667, 0.4565], ["N", 0.3333, 0.5, 0.4565], ["N", 0.5, 0.8333, 0.4565], ["N", 0.5, 0.3333, 0.4565], ["N", 0.6667, 0.6667, 0.4565], ["N", 0.8333, 1.0, 0.4565], ["N", 0.6667, 0.1667, 0.4565], ["N", 0.8333, 0.5, 0.4565], ["N", 0.0, 0.8333, 0.4565], ["N", 1.0, 0.3333, 0.4565], ["Ga", 0.1667, 0.6667, 0.4163], ["Ga", 0.3333, 1.0, 0.4163], ["Ga", 0.1667, 0.1667, 0.4163], ["Ga", 0.3333, 0.5, 0.4163], ["Ga", 0.5, 0.8333, 0.4163], ["Ga", 0.5, 0.3333, 0.4163], ["Ga", 0.6667, 0.6667, 0.4163], ["Ga", 0.8333, 1.0, 0.4163], ["Ga", 0.6667, 0.1667, 0.4163], ["Ga", 0.8333, 0.5, 0.4163], ["Ga", 0.0, 0.8333, 0.4163], ["Ga", 1.0, 0.3333, 0.4163], ["N", 0.0, 0.5, 0.4032], ["N", 0.1667, 0.8333, 0.4032], ["N", 0.0, 0.0, 0.4032], ["N", 0.1667, 0.3333, 0.4032], ["N", 0.3333, 0.6667, 0.4032], ["N", 0.3333, 0.1667, 0.4032], ["N", 0.5, 0.5, 0.4032], ["N", 0.6667, 0.8333, 0.4032], ["N", 0.5, 0.0, 0.4032], ["N", 0.6667, 0.3333, 0.4032], ["N", 0.8333, 0.6667, 0.4032], ["N", 0.8333, 0.1667, 0.4032], ["Ga", 0.0, 0.5, 0.363], ["Ga", 0.1667, 0.8333, 0.363], ["Ga", 0.0, 0.0, 0.363], ["Ga", 0.1667, 0.3333, 0.363], ["Ga", 0.3333, 0.6667, 0.363], ["Ga", 0.3333, 0.1667, 0.363], ["Ga", 0.5, 0.5, 0.363], ["Ga", 0.6667, 0.8333, 0.363], ["Ga", 0.5, 0.0, 0.363], ["Ga", 0.6667, 0.3333, 0.363], ["Ga", 0.8333, 0.6667, 0.363], ["Ga", 0.8333, 0.1667, 0.363], ["N", 0.1667, 0.6667, 0.3498], ["N", 0.3333, 1.0, 0.3498], ["N", 0.1667, 0.1667, 0.3498], ["N", 0.3333, 0.5, 0.3498], ["N", 0.5, 0.8333, 0.3498], ["N", 0.5, 0.3333, 0.3498], ["N", 0.6667, 0.6667, 0.3498], ["N", 0.8333, 1.0, 0.3498], ["N", 0.6667, 0.1667, 0.3498], ["N", 0.8333, 0.5, 0.3498], ["N", 0.0, 0.8333, 0.3498], ["N", 1.0, 0.3333, 0.3498], ["H", 0.3333, 1.0, 0.3289], ["H", 0.1667, 0.1667, 0.3289], ["H", 0.3333, 0.5, 0.3289], ["H", 0.5, 0.8333, 0.3289], ["H", 0.6667, 0.6667, 0.3289], ["H", 0.6667, 0.1667, 0.3289], ["H", 0.8333, 0.5, 0.3289], ["H", 0.0, 0.8333, 0.3289], ["H", 1.0, 0.3333, 0.3289], ["Ga", 0.0035, 0.4972, 0.9985], ["Ga", 0.1694, 0.835, 0.0061], ["Ga", 0.0055, 0.0037, 0.9989], ["Ga", 0.1688, 0.3288, 0.9985], ["Ga", 0.3375, 0.6723, 0.9991], ["Ga", 0.3375, 0.1736, 0.997], ["Ga", 0.5013, 0.5005, 0.0077], ["Ga", 0.6678, 0.8302, 0.9994], ["Ga", 0.5061, 1.0, 0.9972], ["Ga", 0.6708, 0.3385, 0.9953], ["Ga", 0.8379, 0.6639, 0.9978], ["Ga", 0.8355, 0.168, 0.0061], ["N", 0.1686, 0.6671, 0.0134], ["N", 0.3388, 0.0041, 0.0116], ["N", 0.1712, 0.1658, 0.0133], ["N", 0.3333, 0.5017, 0.0131], ["N", 0.5047, 0.8357, 0.0133], ["N", 0.5051, 0.3343, 0.0132], ["N", 0.6724, 0.6661, 0.0137], ["N", 0.8354, 0.9994, 0.0129], ["N", 0.6687, 0.1712, 0.0122], ["N", 0.8368, 0.4982, 0.0122], ["N", 0.0009, 0.834, 0.013], ["N", 0.005, 0.3321, 0.0138], ["Ga", 0.1666, 0.6652, 0.0536], ["Ga", 0.3359, 0.0026, 0.0528], ["Ga", 0.1676, 0.1667, 0.0527], ["Ga", 0.3313, 0.5001, 0.0536], ["Ga", 0.5006, 0.8341, 0.0527], ["Ga", 0.501, 0.3313, 0.0534], ["Ga", 0.6694, 0.6683, 0.0538], ["Ga", 0.8337, 0.9988, 0.0535], ["Ga", 0.6653, 0.1678, 0.0529], ["Ga", 0.8332, 0.4992, 0.052], ["Ga", 0.9985, 0.8332, 0.0534], ["Ga", 0.0021, 0.3346, 0.0537], ["N", 0.0, 0.5, 0.0665], ["N", 0.1667, 0.8333, 0.0665], ["N", 0.0, 0.0, 0.0665], ["N", 0.1667, 0.3333, 0.0665], ["N", 0.3333, 0.6667, 0.0665], ["N", 0.3333, 0.1667, 0.0665], ["N", 0.5, 0.5, 0.0665], ["N", 0.6667, 0.8333, 0.0665], ["N", 0.5, 0.0, 0.0665], ["N", 0.6667, 0.3333, 0.0665], ["N", 0.8333, 0.6667, 0.0665], ["N", 0.8333, 0.1667, 0.0665], ["Ga", 0.0, 0.5, 0.1067], ["Ga", 0.1667, 0.8333, 0.1067], ["Ga", 0.0, 0.0, 0.1067], ["Ga", 0.1667, 0.3333, 0.1067], ["Ga", 0.3333, 0.6667, 0.1067], ["Ga", 0.3333, 0.1667, 0.1067], ["Ga", 0.5, 0.5, 0.1067], ["Ga", 0.6667, 0.8333, 0.1067], ["Ga", 0.5, 0.0, 0.1067], ["Ga", 0.6667, 0.3333, 0.1067], ["Ga", 0.8333, 0.6667, 0.1067], ["Ga", 0.8333, 0.1667, 0.1067], ["N", 0.1667, 0.6667, 0.1199], ["N", 0.3333, 1.0, 0.1199], ["N", 0.1667, 0.1667, 0.1199], ["N", 0.3333, 0.5, 0.1199], ["N", 0.5, 0.8333, 0.1199], ["N", 0.5, 0.3333, 0.1199], ["N", 0.6667, 0.6667, 0.1199], ["N", 0.8333, 1.0, 0.1199], ["N", 0.6667, 0.1667, 0.1199], ["N", 0.8333, 0.5, 0.1199], ["N", 0.0, 0.8333, 0.1199], ["N", 1.0, 0.3333, 0.1199], ["Ga", 0.1667, 0.6667, 0.1601], ["Ga", 0.3333, 1.0, 0.1601], ["Ga", 0.1667, 0.1667, 0.1601], ["Ga", 0.3333, 0.5, 0.1601], ["Ga", 0.5, 0.8333, 0.1601], ["Ga", 0.5, 0.3333, 0.1601], ["Ga", 0.6667, 0.6667, 0.1601], ["Ga", 0.8333, 1.0, 0.1601], ["Ga", 0.6667, 0.1667, 0.1601], ["Ga", 0.8333, 0.5, 0.1601], ["Ga", 0.0, 0.8333, 0.1601], ["Ga", 1.0, 0.3333, 0.1601], ["N", 0.0, 0.5, 0.1732], ["N", 0.1667, 0.8333, 0.1732], ["N", 0.0, 0.0, 0.1732], ["N", 0.1667, 0.3333, 0.1732], ["N", 0.3333, 0.6667, 0.1732], ["N", 0.3333, 0.1667, 0.1732], ["N", 0.5, 0.5, 0.1732], ["N", 0.6667, 0.8333, 0.1732], ["N", 0.5, 0.0, 0.1732], ["N", 0.6667, 0.3333, 0.1732], ["N", 0.8333, 0.6667, 0.1732], ["N", 0.8333, 0.1667, 0.1732], ["Ga", 0.0, 0.5, 0.2134], ["Ga", 0.1667, 0.8333, 0.2134], ["Ga", 0.0, 0.0, 0.2134], ["Ga", 0.1667, 0.3333, 0.2134], ["Ga", 0.3333, 0.6667, 0.2134], ["Ga", 0.3333, 0.1667, 0.2134], ["Ga", 0.5, 0.5, 0.2134], ["Ga", 0.6667, 0.8333, 0.2134], ["Ga", 0.5, 0.0, 0.2134], ["Ga", 0.6667, 0.3333, 0.2134], ["Ga", 0.8333, 0.6667, 0.2134], ["Ga", 0.8333, 0.1667, 0.2134], ["N", 0.1667, 0.6667, 0.2266], ["N", 0.3333, 1.0, 0.2266], ["N", 0.1667, 0.1667, 0.2266], ["N", 0.3333, 0.5, 0.2266], ["N", 0.5, 0.8333, 0.2266], ["N", 0.5, 0.3333, 0.2266], ["N", 0.6667, 0.6667, 0.2266], ["N", 0.8333, 1.0, 0.2266], ["N", 0.6667, 0.1667, 0.2266], ["N", 0.8333, 0.5, 0.2266], ["N", 0.0, 0.8333, 0.2266], ["N", 1.0, 0.3333, 0.2266], ["H", 0.3333, 1.0, 0.2475], ["H", 0.1667, 0.1667, 0.2475], ["H", 0.3333, 0.5, 0.2475], ["H", 0.5, 0.8333, 0.2475], ["H", 0.6667, 0.6667, 0.2475], ["H", 0.6667, 0.1667, 0.2475], ["H", 0.8333, 0.5, 0.2475], ["H", 0.0, 0.8333, 0.2475], ["H", 1.0, 0.3333, 0.2475], ["O", 0.4964, 0.0447, 0.6121], ["O", 0.8392, 0.9708, 0.8551], ["O", 0.5805, 0.7812, 0.6113], ["O", 0.1967, 0.3414, 0.6131], ["O", 0.7643, 0.1739, 0.7873], ["O", 0.2059, 0.8828, 0.8614], ["Y", 0.6818, 0.1932, 0.6385], ["Y", 0.2052, 0.4955, 0.9364], ["O", 0.1816, 0.8887, 0.6142], ["O", 0.6071, 0.7852, 0.7092], ["O", 0.1633, 0.4861, 0.6625], ["O", 0.5249, 0.0061, 0.9606], ["Y", 0.1641, 0.1442, 0.9318], ["O", 0.1123, 0.1095, 0.6625], ["O", 0.0205, 0.4796, 0.9626], ["O", 0.6674, 0.7979, 0.8021], ["O", 0.9569, 0.5202, 0.85], ["Y", 0.851, 0.8348, 0.9351], ["O", 0.4722, 0.9508, 0.9055], ["Y", 0.6978, 0.602, 0.817], ["Y", 0.5988, 0.1629, 0.7588], ["O", 0.2329, 0.4839, 0.8522], ["O", 0.6455, 0.4962, 0.6847], ["Ca", 0.8798, 0.5021, 0.9345], ["Y", 0.8575, 0.3815, 0.8134], ["Y", 0.174, 0.026, 0.7736], ["O", 0.2692, 0.02, 0.9218], ["Y", 0.1398, 0.8424, 0.711], ["O", 0.8107, 0.1354, 0.6151], ["O", 0.5748, 0.0055, 0.8409], ["Y", 0.2627, 0.4518, 0.7656], ["O", 0.3396, 0.6828, 0.9624], ["O", 0.5636, 0.9698, 0.6602], ["O", 0.9265, 0.2526, 0.8384], ["O", 0.1119, 0.3564, 0.7283], ["O", 0.761, 0.6224, 0.9056], ["O", 0.9532, 0.9957, 0.6159], ["O", 0.5033, 0.4955, 0.6169], ["O", 0.9678, 0.8656, 0.694], ["Y", 0.0193, 0.5662, 0.6422], ["Y", 0.7266, 0.7603, 0.8752], ["Y", 0.744, 0.7118, 0.6997], ["O", 0.8465, 0.0406, 0.7326], ["O", 0.4306, 0.5786, 0.917], ["Y", 0.5202, 0.8173, 0.9346], ["O", 0.7044, 0.8826, 0.9086], ["Ca", 0.4068, 0.6477, 0.8215], ["O", 0.1836, 0.0517, 0.7277], ["O", 0.5528, 0.9509, 0.7497], ["O", 0.2853, 0.7812, 0.8112], ["O", 0.1786, 0.3196, 0.9621], ["Y", 0.7264, 0.9161, 0.6397], ["Y", 0.7504, 0.0168, 0.8203], ["O", 0.6618, 0.3474, 0.9581], ["Y", 0.0301, 0.4129, 0.8761], ["Y", 0.3716, 0.9863, 0.8276], ["O", 0.1132, 0.8096, 0.758], ["Y", 0.0571, 0.7237, 0.8285], ["O", 0.1332, 0.9508, 0.816], ["Y", 0.3375, 0.5315, 0.6327], ["O", 0.8, 0.3197, 0.8952], ["O", 0.6575, 0.3441, 0.6143], ["O", 0.3908, 0.0514, 0.7813], ["Y", 0.9453, 0.2235, 0.7599], ["O", 0.8638, 0.7262, 0.8466], ["Ca", 0.5725, 0.4942, 0.9343], ["O", 0.822, 0.402, 0.6613], ["Y", 0.8982, 0.6163, 0.7557], ["O", 0.3607, 0.2068, 0.9606], ["Y", 0.3511, 0.8764, 0.6382], ["O", 0.3484, 0.4347, 0.8024], ["O", 0.265, 0.7374, 0.7217], ["O", 0.0864, 0.1724, 0.7812], ["Y", 0.6875, 0.5264, 0.6399], ["O", 0.5114, 0.3376, 0.9003], ["Y", 0.0584, 0.9919, 0.8593], ["O", 0.8902, 0.6551, 0.6167], ["O", 0.8448, 0.6629, 0.9609], ["O", 0.1602, 0.328, 0.9051], ["O", 0.2929, 0.6832, 0.615], ["O", 0.1151, 0.5965, 0.9078], ["Y", 0.0323, 0.0844, 0.7044], ["O", 0.4078, 0.6686, 0.768], ["Y", 0.3557, 0.4169, 0.8785], ["Y", 0.3302, 0.8175, 0.7644], ["O", 0.7517, 0.6845, 0.7459], ["O", 0.0723, 0.4203, 0.7867], ["O", 0.6274, 0.1767, 0.7128], ["O", 0.7623, 0.3875, 0.7515], ["O", 0.6708, 0.8057, 0.963], ["Y", 0.2415, 0.8386, 0.9016], ["O", 0.6732, 0.3955, 0.8313], ["O", 0.8877, 0.5954, 0.7991], ["O", 0.9905, 0.4343, 0.6109], ["O", 0.0064, 0.9572, 0.9035], ["O", 0.1558, 0.787, 0.6656], ["Y", 0.1375, 0.5373, 0.705], ["O", 0.9667, 0.5844, 0.7122], ["O", 0.8516, 0.0949, 0.6726], ["O", 0.5564, 0.5898, 0.8524], ["O", 0.2114, 0.2101, 0.855], ["Ca", 0.6956, 0.062, 0.8833], ["Y", 0.7483, 0.3961, 0.704], ["Y", 0.7179, 0.4404, 0.8747], ["O", 0.0062, 0.0023, 0.9619], ["Y", 0.0204, 0.2102, 0.6399], ["O", 0.7727, 0.7568, 0.6539], ["Y", 0.1442, 0.3018, 0.8227], ["Y", 0.6619, 0.0028, 0.7034], ["Y", 0.4875, 0.1484, 0.9317], ["Y", 0.633, 0.8004, 0.7562], ["Y", 0.0225, 0.8866, 0.646]]}, "definitions": "The barrier for holes is the channel's valence edge less the insulator's, and that for electrons is the insulator's conduction edge less the channel's. By our own rule, the glass's valence edge passes over one filled level for every 20 anions, which in oxides usually puts it 0.2 to 0.7 eV under the highest, and with nitrogen can put it further. Its conduction edge passes over up to as many empty levels that are spread over fewer than ten atoms.", "run_times": ["r²SCAN and HSE06 on the channel's crystal (4 atoms): 11 s on 16 vCPUs (Intel Xeon).", "melt, quench and vibrations of the glass with PET-MAD, 6 runs (98 atoms): 1,443 to 2,080 s each on 4 vCPUs (AMD EPYC).", "r²SCAN relaxation of the glass in the DFT code, 6 runs (98 atoms): 178 to 761 s each on 16 vCPUs (Intel Xeon).", "levels of the glass in the DFT code, once with HSE06 and twice with dielectric-dependent PBE0, 6 runs (98 atoms): 370 to 592 s each on 16 vCPUs (Intel Xeon).", "melt and quench of the insulator on the channel with PET-MAD, 10 runs (280 atoms): 638 to 1,789 s each on 16 vCPUs (AMD EPYC, Intel Xeon).", "r²SCAN relaxation of the stack in the DFT code, 10 runs (370 atoms): 399 to 943 s each on 16 vCPUs (Intel Xeon)."]}